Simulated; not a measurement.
{"formula": "CeIrAl", "space_group": "Pnma", "property": "magnetic ordering temperature, exchange couplings and magnons", "method": {"name": "r²SCAN linear response, with a classical Monte Carlo", "program": "The DFT code and UppASD 6.0.2"}, "notes": ["The spins are turned slightly, with all the electrons free to relax, and the energy is mapped on E = −Σ J e·e over pairs of unit vectors, so a positive J favours parallel spins.", "The response is on a k-mesh of 216 points, with 252 empty bands and a smearing of 0.1 eV.", "The Curie–Weiss temperature is much rougher than an ordering temperature, and can have the wrong sign where couplings compete.", "The remaining notes are on the crystal's structure and ground state.", "r²SCAN leaves the 4f electron of trivalent Ce at the Fermi level, which can make an insulator a metal. A partly filled 4f shell has several states in r²SCAN, and a calculation can end in one that is up to 0.1 eV per atom above the lowest."], "caution": "Some of these results are doubtful; see the notes after them.", "values": {"neel_temperature_K": null}, "structure": {"cell": {"a": 6.883, "b": 4.33, "c": 7.929}, "sites": [["Ce", "4c", 0.0379, 0.25, 0.1805], ["Ir", "4c", 0.2624, 0.25, 0.8818], ["Al", "4c", 0.1329, 0.25, 0.5607]], "relaxed_in": "r²SCAN", "starting_structure": "a calculated one from the Materials Project"}, "ground_state": {"method": "r²SCAN", "program": "dft", "energy_above_hull_meV_per_atom": 0, "magnetic_order": "antiferromagnetic", "kind_of_order_is_decided_in_this_method": false}, "notes_on_the_results": {"notes": ["Because of the f moments of Ce, none of the figures below is given as a value.", "In this calculation it is a metal. Its spins are Ce 0.63 μB, with what they induce around them. Spin–orbit coupling is left out, and the functional describes the f moments of Ce badly, so what follows may be far from the truth.", "The chief couplings in meV, each with the first atom's number of such neighbours and how their spins lie: Ce–Ce +6.44 (2 at 3.63 Å, parallel), −0.35 (2 at 5.53 Å, opposed), +0.10 (2 at 6.88 Å, opposed), −0.23 (2 at 7.12 Å, parallel).", "All of one atom's couplings add up to: Ce +12.6 meV. In such a sum each counts as positive where it favours this order. The model fades them out between 7 and 14 Å, and each sum is of the faded ones, though the chief couplings are given whole. In the model, parallel spins lie 0.59 meV per spin above this order, with the structure held.", "Cooled in UppASD, the model ends in another collinear order, 0.13 meV per spin below this order. That gain is 2.0% of the cooled state's energy. In that state the Ce–Ce pairs at 6.88 Å that are opposed in this order have a mean cosine of +1.00, and the Ce–Ce pairs at 8.42 Å that are parallel in this order have a mean cosine of −1.00.", "In a classical Monte Carlo (UppASD) the cooled state orders at 11 K, against 50 K in mean field. That state isn't the collinear order that was calculated. Moments this small change their size as they turn, which the model leaves out, so the temperatures may be wrong by a factor of two or more. The Curie–Weiss temperature is +44 K.", "The remaining notes are on the crystal's structure and ground state.", "The magnetic order is undecided, since the lowest states are too close to rank with confidence. DFT often gives a metal weak moments that the real one lacks, so this one's may not be real.", "In its magnetic order, a distortion shifts atoms by up to 0.03 Å, which is averaged out in the structure that is given."]}, "run_times": {"this_property": ["r²SCAN single point (24 atoms, 40 k-points, spin-polarised, light settings): 66 s on 16 vCPUs (AMD EPYC).", "r²SCAN single point with exchange couplings (24 atoms, 216 k-points, spin-polarised): 83 min on 32 vCPUs (AMD EPYC).", "UppASD, classical Heisenberg Monte Carlo temperature scan with the model's ground state (4 spins and 188 couplings per cell, supercells of some thousands of spins): 21 s on 16 vCPUs (Intel Xeon).", "Together these used 45 vCPU-hours."]}}